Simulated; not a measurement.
{"formula": "Ni2TiSn", "space_group": "Fm-3m", "property": "relaxed structure and ground state", "method": {"name": "vdW-DF3-opt2", "program": "VASP 6.6.1", "in_general": "The crystal is relaxed with density functional theory in VASP, a plane-wave PAW code, using vdW-DF3-opt2, a nonlocal van der Waals functional, with spin. DFT starts from a learned potential's guess (PET-MAD or PET-OMat) where that lies near the starting structure, and from the starting structure too where the guess goes far. A few collinear magnetic orders are tried wherever a moment survives, and the relaxation keeps the starting symmetry unless such an order lowers it. All this is at 0 K, for perfectly ordered crystals, without zero-point energy, spin–orbit coupling or a Hubbard U. VASP gives the energies, forces and stresses, and our own optimiser moves the atoms and the cell, with the stress corrected for the finite cutoff."}, "values": {"volume_Å3_per_atom": 14.02, "density_g_per_cm3": 8.41, "formation_energy_eV_per_atom": -0.457, "band_gap_eV": 0.0, "magnetic_order": "none"}, "structure": {"cell": {"a": 6.076}, "sites": [["Ni", "8c", 0.25, 0.25, 0.25], ["Ti", "4a", 0, 0, 0], ["Sn", "4b", 0.5, 0.5, 0.5]], "relaxed_in": "vdW-DF3-opt2", "starting_structure": "a measured one from the Crystallography Open Database", "before_relaxation": {"space_group": "Fm-3m", "cell": {"a": 6.089}, "sites": [["Ni", "8c", 0.25, 0.25, 0.25], ["Ti", "4a", 0, 0, 0], ["Sn", "4b", 0.5, 0.5, 0.5]]}}, "measured": ["Measured at an unlisted temperature: a = 6.089 Å (Jeitschko, Metallurgical Transactions 1, 3159, 1970; COD 1538588). The relaxed volume is 0.6% smaller."], "notes_on_the_results": {"notes": ["Relaxed Ni₂TiSn: space group Fm-3m, 4 atoms in the primitive cell, 14.02 Å³ per atom, 8.41 g/cm³", "Neighbours: Ni has 4 Sn at 2.63 Å, 4 Ti at 2.63 Å and 6 Ni at 3.04 Å. Ti has 8 Ni at 2.63 Å and 6 Sn at 3.04 Å. Sn has 8 Ni at 2.63 Å and 6 Ti at 3.04 Å.", "Formation energy: −0.457 eV per atom, from ferromagnetic fcc Ni (space group Fm-3m), ω-Ti (space group P6/mmm; vdW-DF3-opt2 puts this form 12 meV per atom lower than hcp Ti) and white Sn (space group I4_1/amd; vdW-DF3-opt2 puts this form 13 meV per atom lower than grey Sn).", "Magnetism: no moments. No lower state came from starting with parallel or opposed spins.", "Band gap (vdW-DF3-opt2): none, so it is a metal. The density of states at the Fermi level, averaged over about 0.1 eV, is 0.63 per eV per atom."]}, "run_times": {"this_calculation": ["VASP, vdW-DF3-opt2 single point, 8 runs (light settings): from 23 s (4 atoms, 432 k-points) to 1.9 min (8 atoms, 256 k-points, spin-polarised) on 16 vCPUs, summing to 6.7 min.", "The learned potential PET-OMat, finite-difference Hessian to precondition DFT's relaxation, 2 runs (4 atoms): 7 to 9 s each on 4 vCPUs (Intel Xeon).", "VASP, vdW-DF3-opt2 relaxation, 2 runs (4 atoms): 3.6 min (7×7×7 k-mesh, 5 steps) and 4.5 min (2,000 k-points, 6 steps) on 16 vCPUs.", "VASP, vdW-DF3-opt2 single point with band energies (4 atoms, 9×9×9 k-mesh, bands at 72 k-points): 76 s on 16 vCPUs (Intel Xeon).", "Together these used 4.3 vCPU-hours."]}}